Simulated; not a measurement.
{"formula": "Ti9GaAl2", "space_group": "P4/mmm", "property": "electric field gradients and quadrupole couplings", "method": {"name": "r²SCAN", "program": "dft", "known_error": "In our tests on 74 crystals, none a known magnet or with a U, 83 quadrupole couplings lay typically 10% from the measured ones, but small ones can be far off, and in four salts with nearly degenerate d orbitals Fe's Mössbauer splittings were mostly 1.6 to 3 times too large."}, "notes": ["The gradients are for atoms at rest. Vzz is the tensor's principal value of largest size. A coupling is the size of eQVzz/h, for the isotope's tabulated quadrupole moment Q (Stone, IAEA, INDC(NDS)-0833, 2021). A site's number counts its element's sites in the structure's order."], "caution": "Some of these results are doubtful; see the notes after them.", "structure": {"cell": {"a": 4.039, "c": 12.081}, "sites": [["Ti", "1a", 0, 0, 0], ["Ti", "2e", 0, 0.5, 0.5], ["Ti", "2g", 0, 0, 0.3316], ["Ti", "4i", 0, 0.5, 0.1652], ["Ga", "1c", 0.5, 0.5, 0], ["Al", "2h", 0.5, 0.5, 0.3328]], "relaxed_in": "r²SCAN", "starting_structure": "a calculated one from the Alexandria database"}, "values": {"sites": {"Ti1": {"Vzz_1e21_V_per_m2": -2.89, "asymmetry": 0.0, "isotope": "49Ti", "quadrupole_coupling_size_MHz": 17.3, "highest_NQR_line_MHz": 3.7}, "Ti2": {"Vzz_1e21_V_per_m2": -1.86, "asymmetry": 0.18, "isotope": "49Ti", "quadrupole_coupling_size_MHz": 11.1, "highest_NQR_line_MHz": 2.37}, "Ti3": {"Vzz_1e21_V_per_m2": -2.14, "asymmetry": 0.0, "isotope": "49Ti", "quadrupole_coupling_size_MHz": 12.8, "highest_NQR_line_MHz": 2.74}, "Ti4": {"Vzz_1e21_V_per_m2": -2.66, "asymmetry": 0.12, "isotope": "49Ti", "quadrupole_coupling_size_MHz": 15.9, "highest_NQR_line_MHz": 3.4}, "Ga": {"Vzz_1e21_V_per_m2": 0.11, "asymmetry": 0.0, "isotope": "69Ga", "quadrupole_coupling_size_MHz": 0.445, "highest_NQR_line_MHz": 0.222}, "Al": {"Vzz_1e21_V_per_m2": -0.14, "asymmetry": 0.0, "Vzz_axis": "along c", "isotope": "27Al", "quadrupole_coupling_size_MHz": 0.5, "highest_NQR_line_MHz": 0.15}}}, "ground_state": {"method": "r²SCAN", "program": "dft", "energy_above_hull_meV_per_atom": 24, "magnetic_order": "antiferromagnetic", "kind_of_order_is_decided_in_this_method": false}, "notes_on_the_results": {"notes": ["By Löwdin's projections, Al's p orbital along the axis of Vzz holds 0.94 electrons, and the two across it 0.93 each on average. These counts move charge from anions to cations, so they compare only between sites with like neighbours, and to about 0.03 electron. In our tests an imbalance of under 0.2 electron followed the gradient poorly.", "At Ti1, Ti2, Ti3, Ti4 and Ga, a coarser mesh of k-points may change the gradient by up to a quarter, or by 0.04 × 10²¹ V/m² where it is small.", "The gradients are those of the magnetic state, whose order, uneven filling of the orbitals or slight distortion can give a site a gradient or an asymmetry that the structure's symmetry forbids. Where it makes a site's atoms differ, the largest is given. Vzz runs from −0.141 to −0.092 at Al and from −2.66 to −2.52 at Ti4. An NQR line leaves out the hyperfine field of that order, which would split it.", "The remaining notes are on the crystal's structure and ground state.", "The magnetic order is undecided, since the lowest states are too close to rank with confidence. DFT often gives a metal weak moments that the real one lacks, so this one's may not be real."]}, "run_times": {"this_property": ["r²SCAN single point with electric field gradients, 2 runs (12 atoms, spin-polarised): 2.0 min (432 k-points) and 3.2 min (968 k-points) on 16 vCPUs (AMD EPYC).", "r²SCAN single point (12 atoms, 432 k-points, spin-polarised): 2.1 min on 16 vCPUs (AMD EPYC).", "Together these used 1.9 vCPU-hours."]}}